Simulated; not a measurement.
{"formula": "RbTl2PuF6", "space_group": "P2_1/c", "property": "relaxed structure and formation energy", "method": {"name": "r²SCAN+U (U = 1 eV on Pu)", "program": "dft", "known_error": "On 18 oxides and halides of Np and Pu in our tests, each left out of the fit of its elements' energies, it missed measured formation enthalpies by 0.04 eV per atom on average, but, partly against estimated enthalpies, it put some halides 0.05 to 0.27 too low."}, "notes": ["A learned potential took the relaxation's first steps, and DFT finished it. No distortion of lower symmetry was looked for, except any that an order of spins or orbitals brings, so the crystal may be unstable against one.", "The values with spin–orbit coupling rest on a further run, with no atom moved and the spins started along c. All the others leave it out.", "The hull is built from a list of measured and predicted phases of these elements, in the same method. Most of those were relaxed by a learned potential and then loosely by DFT, which in a few left the potential's cell as it was.", "The energies of the metals with a U, and of O₂, F₂ and Cl₂, each have a shift that is fitted to measured formation enthalpies.", "The density takes Pu's mass number as 244.", "A label such as F1 counts that element's sites, in the structure's order.", "The formation energy is relative to bcc Rb, hcp Tl, Pu's fitted energy and F₂'s fitted energy.", "Our list of phases has no other structure of this formula, so none was compared.", "The moments on plutonium are the spins alone, without the orbital moment, which opposes the spin and is usually as large or larger. The real moments on plutonium, and their order, may be quite different, or they may vanish. With five 5f electrons plutonium's real moment is about 1 μB at most, and with six it is zero, so a larger spin here doesn't mean a larger real moment.", "Plutonium has no stable isotope, so this crystal is radioactive.", "The formation energy isn't corrected for spin–orbit coupling.", "In our tests on NpO₂ and PuO₂, the gap in r²SCAN+U was 0.9 to 1.4 eV too narrow (against the measured gaps in McCleskey et al., J. Appl. Phys. 113, 013515, 2013).", "With spin–orbit coupling a gap in r²SCAN+U is usually too narrow, so it needn't be nearer the real one than the gap without.", "r²SCAN+U can choose the wrong magnetic order, or give one to a crystal that really has none."], "caution": "Some of these results are doubtful; see the notes after them.", "values": {"formation_energy_eV_per_atom": -2.975, "energy_above_hull_meV_per_atom": 67, "band_gap_eV": 1.62, "gap_is_direct": true, "least_direct_gap_eV": 1.62, "density_g_per_cm3": 6.53, "volume_Å3_per_atom": 21.67, "magnetic_order": "ferromagnetic", "kind_of_order_is_decided_in_this_method": false, "net_moment_μB_per_formula_unit": 5.0, "band_gap_with_spin_orbit_eV": 1.03, "dimensions_of_bonding": 3, "is_polar": false, "nearest_neighbours_Å": {"Pu–F": 2.29, "Tl–F": 2.69, "Rb–F": 2.77}, "neighbours": {"Rb": "6 F (2 at 2.77, 2 at 2.80 and 2 at 2.85 Å) [RbF₆ octahedron, angles 74 to 106°]", "Tl": "6 F at 2.69 to 2.94 Å", "Pu": "6 F (4 at 2.29 and 2 at 2.32 Å) [PuF₆ octahedron, angles 81 to 99°]", "F1": "1 Pu at 2.32 Å, 2 Tl at 2.69 and 2.71 Å and 1 Rb at 2.77 Å", "F2": "1 Pu at 2.29 Å, 2 Tl at 2.79 and 2.94 Å and 1 Rb at 2.85 Å", "F3": "1 Pu at 2.29 Å, 2 Tl at 2.71 and 2.79 Å and 1 Rb at 2.80 Å"}, "shortest_distances_of_other_pairs_Å": {"Rb–Tl": 3.88, "Tl–Pu": 3.9}, "lowest_mixture_of_other_formulas": [{"formula": "RbPuF4", "space_group": "Pnma", "share_of_atoms": 0.6, "formation_energy_eV_per_atom": -3.809, "structure_is_by_analogy": true}, {"formula": "TlF", "space_group": "Pbcm", "share_of_atoms": 0.4, "formation_energy_eV_per_atom": -1.893, "structure_is_from": "the Materials Project"}], "energy_above_that_mixture_meV_per_atom": 67}, "structure": {"cell": {"a": 6.554, "b": 7.086, "c": 11.349, "beta": 124.69}, "sites": [["Rb", "2a", 0, 0, 0], ["Tl", "4e", 0.2204, 0.0441, 0.7298], ["Pu", "2d", 0.5, 0, 0.5], ["F", "4e", 0.1705, 0.149, 0.4846], ["F", "4e", 0.2238, 0.7544, 0.4108], ["F", "4e", 0.3997, 0.0863, 0.2789]], "relaxed_in": "r²SCAN+U (U = 1 eV on Pu)", "before_relaxation": {"source": "a calculated one from the Alexandria database", "space_group": "P2_1/c", "cell": {"a": 6.667, "b": 7.083, "c": 11.547, "beta": 124.06}, "sites": [["Rb", "2a", 0, 0, 0], ["Tl", "4e", 0.222, 0.0394, 0.7319], ["Pu", "2d", 0.5, 0, 0.5], ["F", "4e", 0.1674, 0.1532, 0.4708], ["F", "4e", 0.2456, 0.7431, 0.4149], ["F", "4e", 0.3978, 0.0747, 0.2799]]}}, "notes_on_the_results": {"notes": ["Through its 6 F, Tl shares edges with 1 Tl and 2 Pu, and corners with 4 Tl (Tl–F–Tl 112 to 127°) and 2 Pu. Through its 6 F, Pu shares edges with 4 Tl, and corners with 4 Tl. That count leaves out Rb.", "The magnetic order is undecided, since the lowest states are too close to rank with confidence.", "The gap depends on the order: in r²SCAN+U and on the same k-points, another state, with opposed spins and no net moment, has a gap that is 0.05 eV wider.", "Occupations of the f shells' natural orbitals, out of 1 for each spin, with U = 1 eV on Pu: Pu, majority 0.99 × 5, 0.06 × 2 and minority 0.05, 0.04, 0.03, 0.02 × 2, 0.01, 0.00. These 5f orbitals are found without spin–orbit coupling, which would mix them, so the real states are combinations of them.", "The electrons with a U may settle in several states, and this is the lowest that a search found in this cell.", "The band gap is direct, at Γ. Both edges of the gap belong to the majority spin."]}, "run_times": {"relaxation_and_ground_state": ["The learned potential PET-OMat, first guess at the structure, which DFT may not use (20 atoms): 14 s on 4 vCPUs (AMD EPYC).", "r²SCAN+U single point, 7 runs (20 atoms, spin-polarised): from 39 s (12 k-points, light settings) to 8.8 min (24 k-points) on 4 vCPUs (Intel Xeon), summing to 22 min.", "r²SCAN+U single point, 12 runs (spin-polarised): from 35 s (20 atoms, 24 k-points, light settings) to 20 min (40 atoms, 48 k-points) on 16 vCPUs (Intel Xeon), summing to 80 min.", "r²SCAN+U search for the lowest filling of the orbitals, 2 runs (20 atoms, 8 k-points, spin-polarised, light settings): 1.7 to 2.6 min each on 4 vCPUs (Intel Xeon).", "r²SCAN+U relaxation (20 atoms, 24 k-points, spin-polarised, 12 steps): 7.7 min on 16 vCPUs (Intel Xeon).", "r²SCAN+U single point with band energies, 3 runs (20 atoms, spin-polarised): from 59 s (18 k-points, bands at 14 k-points) to 2.1 min (96 k-points, bands at 78 k-points) on 16 vCPUs (Intel Xeon), summing to 4.8 min.", "r²SCAN+U+SOC single point with band energies, 2 runs (20 atoms, 18 k-points): 8.0 min (bands at 14 k-points) and 14 min (with a search for the band edges over many further k-points) on 16 vCPUs (Intel Xeon).", "Together these used 32 vCPU-hours."]}}